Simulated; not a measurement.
{"formula": "K3GaO3", "space_group": "C2/m", "property": "lattice thermal conductivity", "of": {"temperature_K": 300}, "method": {"name": "the phonons' Boltzmann equation with three-phonon, four-phonon and isotope scattering, and wave-like tunnelling between branches, on forces from r²SCAN", "program": "The DFT code, phono3py 4.13 and FourPhonon 1.3, with our own scripts for the force constants", "known_error": "In our test of r²SCAN near 300 K on 7 crystals with such strongly damped phonons, it was typically a factor of 1.4 from the measured value, and mostly too low."}, "notes": ["The crystal is taken as perfectly ordered, and any mixing of its elements on one kind of site, as in a solid solution, would usually lower the conductivity, and greatly if their masses differ widely.", "The conductivity is a mean over directions, for the perfect lattice as it is at 0 K, whether or not that survives to this temperature.", "The force constants were fitted to the forces in 100 randomly displaced supercells, with Born charges found by perturbation theory with r²SCAN.", "The strongest bonds set the cubic forces' share, which says little of a loosely held atom.", "The carriers' medians are weighted by the heat that each mode carries, and that of the free path needn't be the product of the other two. These medians follow whichever modes still carry the heat, so more scattering can raise them.", "Branches are counted from the lowest at each wavevector.", "The phonons' mesh has 630 wavevectors, and a listed mode's share of the heat is that of all its equivalent wavevectors together. The modes nearest Γ also stand for the longer waves that the mesh misses, so their shares, and those of the lowest frequencies, depend on the mesh. The four-phonon rates are sampled at random, so the lifetime and share of a mode that is scattered mostly that way can be far off.", "Tunnelling between branches is in the conductivity, and is left out of the shares of the heat and of the medians.", "An element's sites are numbered in the order in which the structure lists them.", "Wavevectors q are in the reciprocal axes of the conventional cell. After ≡ comes the shortest equivalent one.", "The remaining notes are on the crystal's structure and ground state.", "The gap in r²SCAN is typically 20 to 30% too narrow, by our tests."], "caution": "Some of these results are doubtful; see the notes after them.", "values": {"conductivity_W_per_m_K": 1.4, "conductivity_by_axis_W_per_m_K": {"a": 1.8, "b": 1.1, "c": 1.3}, "principal_conductivities_W_per_m_K": [1.1, 1.3, 1.9], "isotopically_pure_conductivity_W_per_m_K": 1.5, "conductivity_in_100_nm_grains_W_per_m_K": 1.3, "conductivity_by_axis_within_one_100_nm_grain_W_per_m_K": {"a": 1.6, "b": 1.0, "c": 1.1}, "frequency_below_which_heat_is_carried_in_100_nm_grains_cm-1": {"50%": 54, "90%": 309}, "percent_of_heat_by_the_lowest_three_branches_in_100_nm_grains": 62, "lattice_thermal_diffusivity_mm2_per_s": 0.72, "isochoric_heat_capacity_MJ_per_m3_K": 2.02, "heat_carriers": {"median_free_path_nm": 7.9, "median_speed_km_per_s": 2.5, "median_lifetime_ps": 2.7, "percent_of_heat_capacity_that_carries_half_the_heat": 1.0}, "frequency_below_which_heat_is_carried_cm-1": {"50%": 48, "90%": 271}, "percent_of_heat_by_frequency_cm-1": {"0 to 100": 77, "100 to 200": 11, "200 to 300": 3, "300 to 400": 3, "400 to 500": 1, "500 to 600": 3, "over 600": 2}, "percent_of_heat_by_branch": {"1": 22, "2": 26, "3": 20, "4": 4, "5": 3, "6": 2, "7 to 42": 24}, "modes_that_carry_the_most_heat": [{"branch": 3, "at": "q = (0, 0, 1/9)", "equivalent_wavevectors": 2, "frequency_cm-1": 26, "speed_km_per_s": 4.6, "lifetime_ps": 17, "percent_of_heat": 2.8}, {"branch": 3, "at": "q = (0, 1/5, 0)", "equivalent_wavevectors": 2, "frequency_cm-1": 27, "speed_km_per_s": 4.4, "lifetime_ps": 17, "percent_of_heat": 2.8}, {"branch": 1, "at": "q = (0, 1/5, 1/9)", "equivalent_wavevectors": 4, "frequency_cm-1": 20, "speed_km_per_s": 3.0, "lifetime_ps": 19, "percent_of_heat": 2.7}, {"branch": 2, "at": "q = (0, 0, 1/9)", "equivalent_wavevectors": 2, "frequency_cm-1": 18, "speed_km_per_s": 3.4, "lifetime_ps": 25, "percent_of_heat": 2.4}, {"branch": 3, "at": "q = (1/7, 0, 0)", "equivalent_wavevectors": 2, "frequency_cm-1": 36, "speed_km_per_s": 5.2, "lifetime_ps": 8.8, "percent_of_heat": 2.4}, {"branch": 3, "at": "q = (1/7, 1/5, 0)", "equivalent_wavevectors": 4, "frequency_cm-1": 42, "speed_km_per_s": 4.7, "lifetime_ps": 5.0, "percent_of_heat": 1.7}, {"branch": 3, "at": "q = (0, 1/5, 1/9)", "equivalent_wavevectors": 4, "frequency_cm-1": 37, "speed_km_per_s": 4.3, "lifetime_ps": 5.7, "percent_of_heat": 1.6}, {"branch": 2, "at": "q = (0, 1/5, 1/9)", "equivalent_wavevectors": 4, "frequency_cm-1": 22, "speed_km_per_s": 2.6, "lifetime_ps": 15, "percent_of_heat": 1.5}], "heat_capacity_weighted_anharmonic_linewidth_percent_of_frequency": 6.2, "cubic_forces_at_classical_thermal_displacements_percent_of_harmonic": 21, "four_phonon_percent_of_heat_carrying_phonons_scattering": 15, "tunnelling_percent_of_conductivity": 25}, "structure": {"cell": {"a": 7.108, "b": 11.042, "c": 6.453, "beta": 101.98}, "sites": [["K", "4g", 0, 0.1918, 0], ["K", "4h", 0, 0.2593, 0.5], ["K", "4i", 0.3735, 0, 0.1481], ["Ga", "4i", 0.1706, 0, 0.6471], ["O", "4i", 0.0978, 0, 0.3427], ["O", "8j", 0.2074, 0.3632, 0.2342]], "relaxed_in": "r²SCAN", "starting_structure": "a calculated one from the Materials Project"}, "ground_state": {"method": "r²SCAN", "program": "dft", "energy_above_hull_meV_per_atom": 0, "magnetic_order": "none"}, "notes_on_the_results": {"notes": ["The direction of the lowest principal value lies along b.", "The conductivity would be 15% higher without four-phonon scattering, and 1% lower in the relaxation-time approximation.", "Our own correction for the longest sound waves, which phono3py's mesh samples poorly, gives 10% of the conductivity.", "The grains' walls are taken to scatter every phonon. The conductivity in grains includes 0.37 W/(m K) of tunnelling, which was calculated again with the walls' scattering added to the modes' widths. The values by axis within one grain include tunnelling.", "Tunnelling isn't calculated again for the mean values without four-phonon scattering and with one isotope of each element, but is held at 0.37 W/(m K).", "By the fitted force constants, the lowest optical mode at Γ is 65 cm⁻¹, with 95% of its kinetic energy on K (72% on K3 and 15% on K1); and the lowest mode of the waves that double the cell, at the zone-boundary point q = (1, 0, 0) ≡ (0, 1, 0), is 6 cm⁻¹, with 63% of its kinetic energy on K (33% on K2 and 21% on K3) and 32% on O (21% on O2 and 11% on O1). Under 40 cm⁻¹ the fit can be off by tens of cm⁻¹, and can hide a weak instability. A mode can be low because its atoms are heavy, so these shares needn't show which atom is held most loosely.", "At 300 K its phonons are strongly damped. Heat then also shifts their frequencies, which is left out, and can change the value by a third or more.", "In its harmonic spectrum, by frozen waves, a mode at Γ or on the zone's boundary is too soft, beside the calculation's noise, to be sure of its frequency or that it's real."]}, "run_times": {"this_property": ["Drawing of randomly displaced supercells: 2 s on 4 vCPUs (AMD EPYC).", "r²SCAN single point, 46 runs: from 8 s (70 atoms, 4 k-points) to 17 s (70 atoms, 9 k-points) on 16 vCPUs (AMD EPYC), summing to 8.1 min.", "r²SCAN single point, 58 runs: from 13 s (42 atoms, 4 k-points) to 24 s (56 atoms, 4 k-points) on 4 vCPUs (AMD EPYC), summing to 18 min.", "r²SCAN DFPT permittivity and Born charges with their ground state (14 atoms, 36 k-points, further k-points of its own for the field's response): 13 s on 16 vCPUs (AMD EPYC).", "phono3py and FourPhonon, phonon Boltzmann transport with three-phonon scattering and randomly sampled four-phonon processes, after a fit of force constants to given forces (14 atoms, 630 three-phonon q-points): 7.2 min on 16 vCPUs (AMD EPYC).", "Together these used 5.4 vCPU-hours."]}}